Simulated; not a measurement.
{"formula": "C9H7CrO3", "space_group": "P-1", "property": "orbital make-up of the electronic states", "method": {"name": "r²SCAN+rVV10, with Löwdin's projections of the states", "program": "our DFT code", "known_error": "In our tests on 61 crystals, our DFT code and VASP agreed within 0.05 eV on a centre and 1 point on a share nine times in ten, but another choice of orbitals often changes a share by 10 to 60% of itself, and typically moves a centre by 0.1 eV, or by 0.3 for an early metal's d and 0.7 for a metal's p."}, "notes": ["Our DFT code projects the states on free atoms' orbitals, made orthogonal by Löwdin's method, and our own script averages over energy, so counts and shares are approximate.", "A shell's centre is the mean energy of the middle 80% of its filled states, over all its element's atoms, and its marks are the means around their 10% and 90% points. Its count includes its share of the bonds, so a formally empty shell has one too.", "What a shell has below the lowest energy that is counted, as in the 2s bands of N, O and F, is left out, so its count can be short.", "Energies are from the valence-band top, and states are counted down to −12 eV. A shell may have gaps between its marks, so its centre is a mean and needn't be a level. Weight in a distant band can pull a mark far out, and the centre too.", "The shares of the highest filled and the lowest empty state are means over any states that are degenerate with them. Those within 0.3 eV can differ, since a flatter band nearby can outweigh that state.", "The rest of the states lies in shells that aren't named, such as most elements' outer s, or in no orbital, as between the atoms. Most metals' empty p shells aren't projected on, so their neighbours' counts and shares take in part of that weight.", "The remaining notes are on the crystal's structure and ground state.", "In a crystal of molecules, the gap in r²SCAN+rVV10 was typically 35 to 45% narrower than by G₀W₀ in our tests."], "values": {"filled_shells": {"Cr 3d": {"electrons_per_atom": 5.1, "centre_eV": -1.54, "lower_mark_eV": -6.0, "upper_mark_eV": 0.0}, "H 1s": {"electrons_per_atom": 0.6, "centre_eV": -5.74, "lower_mark_eV": -9.0, "upper_mark_eV": -3.5}, "C 2p": {"electrons_per_atom": 2.6, "centre_eV": -5.1, "lower_mark_eV": -8.5, "upper_mark_eV": -1.7}, "O 2p": {"electrons_per_atom": 4.5, "centre_eV": -6.01, "lower_mark_eV": -8.8, "upper_mark_eV": -2.8}}, "shares_within_0.3_eV_of_the_valence_band_top_percent": {"Cr 3d": 60, "C 2p": 18, "O 2p": 18, "H 1s": 1, "the rest": 3}, "shares_within_0.3_eV_of_the_conduction_band_bottom_percent": {"Cr 3d": 48, "C 2p": 35, "O 2p": 8, "H 1s": 1, "the rest": 8}, "shares_of_the_highest_filled_state_percent": {"Cr 3d": 59, "C 2p": 20, "O 2p": 19, "the rest": 2}, "shares_of_the_lowest_empty_state_percent": {"Cr 3d": 49, "C 2p": 35, "O 2p": 8, "H 1s": 1, "the rest": 8}}, "structure": {"cell": {"a": 7.431, "b": 7.645, "c": 8.235, "alpha": 79.33, "beta": 81.12, "gamma": 63.76}, "sites": [["Cr", "2i", 0.0727, 0.3761, 0.1745], ["H", "2i", 0.021, 0.7631, 0.4845], ["H", "2i", 0.1984, 0.7338, 0.9702], ["H", "2i", 0.1905, 0.0055, 0.0453], ["H", "2i", 0.328, 0.5863, 0.6817], ["H", "2i", 0.3674, 0.7879, 0.3864], ["H", "2i", 0.3591, 0.9745, 0.4891], ["H", "2i", 0.4764, 0.9452, 0.285], ["C", "2i", 0.0177, 0.7881, 0.6098], ["C", "2i", 0.0711, 0.364, 0.797], ["C", "2i", 0.0945, 0.0881, 0.1427], ["C", "2i", 0.1103, 0.7743, 0.8657], ["C", "2i", 0.1528, 0.0757, 0.3024], ["C", "2i", 0.1793, 0.6956, 0.7134], ["C", "2i", 0.2264, 0.4035, 0.3095], ["C", "2i", 0.2981, 0.3443, 0.0325], ["C", "2i", 0.3499, 0.9397, 0.3691], ["O", "2i", 0.1546, 0.2059, 0.7611], ["O", "2i", 0.3233, 0.424, 0.3956], ["O", "2i", 0.4522, 0.3121, 0.9571]], "relaxed_in": "r²SCAN+rVV10", "starting_structure": "a measured one from the Crystallography Open Database"}, "ground_state": {"method": "r²SCAN+rVV10", "program": "our DFT code", "energy_above_hull_meV_per_atom": 343, "magnetic_order": "none"}, "notes_on_the_results": {"notes": ["The remaining notes are on the crystal's structure and ground state.", "Its volume ends 7% smaller than in the measured structure from which it began. The calculation leaves out thermal and zero-point expansion."]}, "run_times": {"this_property": ["Our DFT code, r²SCAN+rVV10 single point with density of states (40 atoms, 48 k-points, 504-point k-mesh for the density of states): 74 s on 16 vCPUs (AMD EPYC)."]}}